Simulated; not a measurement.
{"formula": "CsH2PO4", "space_group": "P2_1/m", "property": "relaxed structure and ground state", "method": {"name": "PBEsol", "program": "dft", "in_general": "The crystal is relaxed with density functional theory in a plane-wave PAW code, using PBEsol, a GGA functional, with spin. DFT starts from a learned potential's guess (PET-MAD or PET-OMat) where that lies near the starting structure, and from the starting structure too where the guess goes far. A few collinear magnetic orders are tried wherever a moment survives, and the relaxation keeps the starting symmetry unless such an order lowers it. All this is at 0 K, for perfectly ordered crystals, without zero-point energy, spin–orbit coupling, a Hubbard U or long-range dispersion forces.", "caveats": ["In the real crystal, the H of each of the shortest hydrogen bonds lies in one of two places at random. Here it lies midway between them."]}, "values": {"volume_Å3_per_atom": 14.47, "density_g_per_cm3": 3.3, "formation_energy_eV_per_atom": -1.923, "band_gap_eV": 5.29, "least_direct_gap_eV": 5.4, "magnetic_order": "none"}, "structure": {"cell": {"a": 4.891, "b": 6.271, "c": 8.06, "beta": 110.49}, "sites": [["Cs", "2e", 0.4546, 0.25, 0.7326], ["H", "2a", 0, 0, 0], ["H", "2e", 0.6723, 0.25, 0.3461], ["P", "2e", 0.0346, 0.25, 0.2331], ["O", "2e", 0.3626, 0.25, 0.3269], ["O", "2e", 0.8974, 0.25, 0.3838], ["O", "4f", 0.08, 0.5464, 0.8796]], "relaxed_in": "PBEsol", "starting_structure": "a calculated one from the Materials Project", "before_relaxation": {"space_group": "P2_1/m", "cell": {"a": 4.949, "b": 6.589, "c": 8.039, "beta": 107.82}, "sites": [["Cs", "2e", 0.4494, 0.25, 0.7318], ["H", "2a", 0, 0, 0], ["H", "2e", 0.6723, 0.25, 0.345], ["P", "2e", 0.0316, 0.25, 0.2298], ["O", "2e", 0.3501, 0.25, 0.318], ["O", "2e", 0.8885, 0.25, 0.3828], ["O", "4f", 0.0796, 0.5555, 0.8802]]}}, "measured": ["Measured at an unlisted temperature, in space group P2_1: a = 4.883 Å, b = 6.372 Å, c = 7.906 Å and β = 107.73° (Itoh et al., Journal of the Physical Society of Japan 52, 2626, 1983; COD 1535907). That crystal had deuterium in place of hydrogen. The relaxed volume is 1.2% smaller. The relaxed crystal is more symmetric than the measured one: its cell's shape differs by strains of up to 3.3%, and its atoms are displaced by up to 0.23 Å."], "notes_on_the_results": {"notes": ["Relaxed CsH₂PO₄: space group P2_1/m, 16 atoms in the primitive cell, 14.47 Å³ per atom, 3.30 g/cm³", "Neighbours: Cs has 12 O at 3.12 to 3.54 Å [1 more O at 4.11 Å]. H1 has 2 O at 1.20 Å (180° apart). H2 has 1 O at 1.03 Å, and faces 1 O at 1.47 Å (O–H···O 170°). P has 4 O (1 at 1.52, 2 at 1.55 and 1 at 1.58 Å). O1 has 1 H at 1.47 Å on another atom, 1 P at 1.52 Å and 3 Cs (1 at 3.14 and 2 at 3.34 Å). O2 has 1 H at 1.03 Å, 1 P at 1.58 Å and 3 Cs (1 at 3.16 and 2 at 3.54 Å). O3 has 1 H at 1.20 Å, 1 P at 1.55 Å and 3 Cs (1 at 3.12, 1 at 3.41 and 1 at 3.42 Å). The shortest Cs–P distance is 3.83 Å.", "Formation energy: −1.923 eV per atom, from bcc Cs (space group Im-3m), H₂ molecules, black P (space group Cmce; measured enthalpies start from red P or else from white P, which lies higher) and O₂ molecules.", "Magnetism: no moments survive from a start with parallel spins.", "Band gap (PBEsol): 5.29 eV, indirect, from the zone-boundary point k = (0.5, 0, 0) to Γ. The least direct gap is 5.40 eV, at Γ. Here k is in the reciprocal axes of the conventional cell."]}, "run_times": {"this_calculation": ["The learned potential PET-MAD, first guess at the structure, which DFT may not use (16 atoms): 13 s on 4 vCPUs (Intel Xeon).", "PBEsol single point, 2 runs (16 atoms): 6 s (40 k-points, spin-polarised) and 8 s (162 k-points) on 4 vCPUs (AMD EPYC).", "PBEsol relaxation (16 atoms, 40 k-points, 8 steps): 9 s on 4 vCPUs (AMD EPYC).", "PBEsol single point with band energies (16 atoms, 40 k-points, bands at 101 k-points): 6 s on 16 vCPUs (AMD EPYC).", "PBEsol single point with band energies (16 atoms, 40 k-points, bands at 10 k-points): 5 s on 4 vCPUs (AMD EPYC).", "Together these used 4.3 vCPU-minutes."]}}